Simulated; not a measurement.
{"reaction": "InMe3(NMe3) → InMe3 + NMe3", "what": "Loss of NMe3 from trimethyl(trimethylamine)indium as a neutral molecule, in the gas", "ligands": {"Me": "methyl", "NMe3": "trimethylamine"}, "about": "Each species is calculated as one uncharged molecule in vacuum, in its lowest form found, whatever its form in a real solid, liquid or vapour. Molecules are chosen to fill series, and some have never been made.", "series": ["Loss of NMe3 from MMe3(NMe3) as a neutral molecule, in the gas", "Loss of L from InMe3L as a neutral molecule, in the gas", "Loss of NMe3 from In(NMe3)Z3 as a neutral molecule, in the gas"], "method": {"program": "The DFT code, in Gaussian basis sets, with all electrons and scalar relativity (X2C).", "structures": "Shapes, conformers and spins were searched with the learned potential OrbMol-v2. The lowest few of each spin were then relaxed in PBE0-D3(BJ), which also gave the harmonic vibrations. That used x2c-TZVPPall on C and H, and the energies' basis on other atoms.", "energies": "Single points on those structures, each with a search for lower electronic states, in x2c-TZVPPall (quadruple zeta from K on) with added diffuse functions, and with no counterpoise correction. Open shells are unrestricted, and so is a singlet where that lowers it. Each species has the spin that is lowest in ωB97M-V, which is the main method. ωB97M(2) is a double hybrid.", "CCSD(T)": "On restricted Hartree–Fock orbitals, in x2c-TZVPPall, plus MP2's change on going to x2c-QZVPPall with added diffuse functions. Hf to Hg instead have cc-pwCVTZ-PP and cc-pwCVQZ-PP, with core potentials. The valence is correlated, with any shells just under it, and the rest is frozen. It isn't extrapolated to a complete basis.", "thermal_terms": "An ideal gas at 1 bar, of rigid rotors with PBE0-D3(BJ)'s unscaled harmonic vibrations. The entropy of modes under about 100 cm⁻¹ is damped by Grimme's formula. Only one conformer counts, so entropies and free energies of floppy molecules are rough. All the methods share these terms, and the spin–orbit shift.", "charges_and_bond_orders": "Intrinsic charges and spin populations come from the DFT code's own form of intrinsic atomic orbitals, and bond orders are Wiberg–Mayer indices in similar orbitals.", "spin_orbit_coupling": "Its shift is that of self-consistent two-component PBE0, in a triple-zeta basis with spin–orbit core potentials on heavy atoms. A light degenerate radical has its first-order lowering instead, and a free F, Cl or Br atom has its hydride's shift plus that lowering (an atom's from the DFT code's built-in PBE atom)."}, "check_against_measurements": "On 25 measured binding enthalpies of neutral ligands (mostly CO on transition metals, and amines and ethers on group 13), ωB97M-V is off by a mean of 13 kJ/mol (12%), and misses the marks that were set beforehand. Its changes between like molecules are 52% off, and 23 of the 27 clear ones have the right sign. The other methods' mean errors are PBE0-D3(BJ) 14% (a miss), r²SCAN-D4 17% (a miss), ωB97M(2) 27% (a miss), CCSD(T) 9.9% on 18. CCSD(T)'s leaves out 2 cases with a free Cu atom or opposed spins, withheld by a rule made after this check showed that such values can be far off.", "check_of_the_search": "Of 139 random reactions that were searched again, with 2.5 times the effort and other random starts, 0 of 263 species and 2 of 32 saddles came out over 4 kJ/mol lower. The largest fall in a barrier was 41 kJ/mol (13%). The reaction enthalpies moved by a mean of 0.1 kJ/mol (0.04%). That leaves out 1 whose repeat hadn't ended.", "products_less_reactants": {"enthalpy_at_298_K_kJ_per_mol": {"ωB97M-V": 81.9, "PBE0-D3(BJ)": 75.2, "r²SCAN-D4": 79.2, "ωB97M(2)": 83.9, "CCSD(T)": 86.3}, "agreement": "The 5 values agree on its sign. They span 11 kJ/mol, or 13% of ωB97M-V's.", "its_parts_kJ_per_mol": {"ωB97M-V electronic energy": 89.5, "spin–orbit shift": -0.2, "PBE0-D3(BJ) zero-point energy": -7.8, "heating to 298 K": 0.3}, "PBE0-D3(BJ)_entropy_at_298_K_J_per_mol_K": 166, "ωB97M-V_Gibbs_energy_at_1_bar_kJ_per_mol": {"298 K": 32, "500 K": -1, "700 K": -34}, "D3(BJ)_dispersion's_part_of_PBE0's_value_kJ_per_mol": 22.3}, "the_broken_bond_in_PBE0-D3(BJ)": {"ligand": "NMe3", "distances_Å": {"In–N": 2.434}, "bond_order": 0.3, "relaxed_force_constant_N_per_m": 57, "ligand's_intrinsic_charge_e": 0.21, "ligand's_Bader_charge_e": 0.09, "electronic_energy_to_part_the_unrelaxed_fragments_kJ_per_mol": 93, "their_relaxation_afterwards_kJ_per_mol": {"the rest": -8, "the ligand": -2}}, "ceilings_on_the_rate": {"method": "A rough ceiling, as no path was searched: the equilibrium constant, times the rate at which the two products would rejoin if every collision of hard spheres 5 Å across did so, and at most kT/h. A barrier to rejoining, a change of spin or the need to line up makes the real rate lower, perhaps by powers of ten. It's the forward rate alone, in the high-pressure limit, so a small molecule at a reactor's pressure can be far slower, and a surface far faster. The rates aren't checked against measurements, and an error of 10 kJ/mol changes one 8-fold at 300 °C. The methods share their entropies, whose error can be tenfold too, and isn't in the spread.", "200 °C": {"log10_of_the_rate_per_s": {"ωB97M-V": 9.4, "PBE0-D3(BJ)": 10.2, "r²SCAN-D4": 9.7, "ωB97M(2)": 9.2, "CCSD(T)": 8.9}, "spread_across_methods_in_powers_of_ten": 1.2, "in_ωB97M-V": {"set_by": "the products' parting", "ΔH_kJ_per_mol": 79, "log10_of_the_prefactor_of_exp(−ΔH/RT)_per_s": 18.2}}, "300 °C": {"log10_of_the_rate_per_s": {"ωB97M-V": 10.9, "PBE0-D3(BJ)": 11.5, "r²SCAN-D4": 11.2, "ωB97M(2)": 10.7, "CCSD(T)": 10.5}, "spread_across_methods_in_powers_of_ten": 1.0, "in_ωB97M-V": {"set_by": "the products' parting", "ΔH_kJ_per_mol": 78, "log10_of_the_prefactor_of_exp(−ΔH/RT)_per_s": 18.0}}, "400 °C": {"log10_of_the_rate_per_s": {"ωB97M-V": 12.0, "PBE0-D3(BJ)": 12.5, "r²SCAN-D4": 12.2, "ωB97M(2)": 11.8, "CCSD(T)": 11.6}, "spread_across_methods_in_powers_of_ten": 0.9, "in_ωB97M-V": {"set_by": "the products' parting", "ΔH_kJ_per_mol": 76, "log10_of_the_prefactor_of_exp(−ΔH/RT)_per_s": 17.9}}}, "species": [{"species": "InMe3(NMe3)", "name": "trimethyl(trimethylamine)indium", "formula": "C6H18InN", "spin": "singlet", "starts_relaxed": {"by the learned potential": 40, "by DFT, until clearly higher": 1}, "in_PBE0-D3(BJ)": {"bonds_to_the_centre": [{"ligand": "Me", "count": 3, "distances_Å": {"In–C": 2.18}, "bond_order": 0.82, "relaxed_force_constant_N_per_m": 176, "ligand's_intrinsic_charge_e": -0.37}, {"ligand": "NMe3", "count": 1, "distances_Å": {"In–N": 2.434}, "bond_order": 0.3, "relaxed_force_constant_N_per_m": 57, "ligand's_intrinsic_charge_e": 0.21}], "angles_degrees": {"C–In–C": [119], "C–In–N": [97]}, "centre's_charge_e": {"intrinsic": 0.9, "Bader": 1.28}, "dipole_moment_D": 3.73, "highest_filled_level_eV": -6.47, "orbital_gap_eV": 6.06, "zero_point_energy_kJ_per_mol": 600.1, "entropy_at_298_K_J_per_mol_K": 500, "strongest_harmonic_infrared_bands_[cm⁻¹,km/mol]": [[490, 90], [695, 105], [711, 93], [3005, 183], [3125, 102]], "atoms_Å": "In 0.000 0.000 0.000; C -1.351 -1.705 0.150; H -2.185 -1.581 -0.543; H -1.775 -1.795 1.153; H -0.849 -2.641 -0.100; C -0.720 1.957 0.634; H -1.468 1.877 1.425; H 0.095 2.591 0.992; H -1.183 2.474 -0.209; C 1.640 -0.093 -1.434; H 2.299 0.774 -1.352; H 1.243 -0.113 -2.451; H 2.239 -0.997 -1.304; C 2.482 0.387 1.996; N 1.317 -0.489 1.987; C 0.489 -0.246 3.162; C 1.731 -1.885 1.935; H 3.108 0.208 2.880; H 3.076 0.213 1.099; H 2.157 1.427 2.000; H 0.166 0.794 3.172; H 1.040 -0.459 4.088; H -0.394 -0.884 3.124; H 2.320 -2.059 1.035; H 2.336 -2.154 2.812; H 0.850 -2.526 1.902"}}, {"species": "InMe3", "name": "trimethylindium (TMIn)", "formula": "C3H9In", "spin": "singlet", "starts_relaxed": {"by the learned potential": 16, "by DFT, until clearly higher": 1}, "in_PBE0-D3(BJ)": {"bonds_to_the_centre": [{"ligand": "Me", "count": 3, "distances_Å": {"In–C": 2.163}, "bond_order": 0.84, "relaxed_force_constant_N_per_m": 185, "ligand's_intrinsic_charge_e": -0.34}], "angles_degrees": {"C–In–C": [119, 120, 121]}, "centre's_charge_e": {"intrinsic": 1.01, "Bader": 1.24}, "dipole_moment_D": 0.01, "highest_filled_level_eV": -7.01, "orbital_gap_eV": 6.14, "zero_point_energy_kJ_per_mol": 276.3, "entropy_at_298_K_J_per_mol_K": 379, "strongest_harmonic_infrared_bands_[cm⁻¹,km/mol]": [[504, 98], [710, 58], [732, 129], [3048, 50], [3151, 37]], "atoms_Å": "In 0.000 0.000 0.000; C -2.082 -0.588 -0.001; H -2.201 -1.500 0.588; H -2.418 -0.807 -1.016; H -2.722 0.183 0.427; C 0.680 1.683 1.179; H -0.148 2.204 1.658; H 1.224 2.389 0.549; H 1.369 1.337 1.953; C 1.444 -1.121 -1.160; H 2.089 -1.691 -0.488; H 0.962 -1.818 -1.846; H 2.083 -0.446 -1.732"}}, {"species": "NMe3", "name": "trimethylamine", "formula": "C3H9N", "smiles": "CN(C)C", "spin": "singlet"}], "run_times": ["search over shapes, conformers and spins, with the learned potential OrbMol-v2, 3 runs (13 to 26 atoms): 18 to 365 s each on 4 vCPUs (AMD EPYC).", "PBE0-D3(BJ) relaxations and vibrations, in the DFT code (26 atoms): 179 s on 8 vCPUs (AMD EPYC).", "single points in four functionals, with PBE0's charges and bond orders, in the DFT code (26 atoms): 122 s on 8 vCPUs (AMD EPYC).", "PBE0-D3(BJ) relaxations and vibrations, in the DFT code, 2 runs (13 atoms): 19 to 58 s each on 4 vCPUs (AMD EPYC).", "single points in four functionals, with PBE0's charges and bond orders, in the DFT code, 2 runs (13 atoms): 40 to 92 s each on 4 vCPUs (AMD EPYC).", "PBE0 single points without and with spin–orbit coupling, in the DFT code (26 atoms): 15 s on 8 vCPUs (AMD EPYC).", "CCSD(T) in a triple-zeta basis, and MP2 in a quadruple-zeta one, in the DFT code (26 atoms): 28 s on one H200.", "PBE0 single points without and with spin–orbit coupling, in the DFT code, 2 runs (13 atoms): 5 s each on 4 vCPUs (AMD EPYC).", "CCSD(T) in a triple-zeta basis, and MP2 in a quadruple-zeta one, in the DFT code (13 atoms): 23 s on 16 vCPUs (AMD EPYC).", "CCSD(T) in a triple-zeta basis, and MP2 in a quadruple-zeta one, in the DFT code (13 atoms): 22 s on 8 vCPUs (AMD EPYC).", "PBE0-D3(BJ) single points of the two unrelaxed fragments, in the DFT code (13 atoms): 6 s on 8 vCPUs (AMD EPYC)."]}